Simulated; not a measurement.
{"formula": "BaMgAu2Al", "space_group": "I-4m2", "property": "relaxed structure and formation energy", "method": {"name": "r²SCAN", "program": "our DFT code", "known_error": "On alloys and other crystals with few anions or none in our tests, it missed measured formation enthalpies by 0.05 eV per atom and volumes by 1.5% on average. Its competing phases and elements may have used any of our builds. Put on one zero, their energies agreed within 0.13 meV per atom in nine of ten, but about one magnetic run in fifty ended in another state."}, "notes": ["A learned potential took the relaxation's first steps, and DFT finished it. No distortion of lower symmetry was looked for, except any that an order of spins or orbitals brings, so the crystal may be unstable against one.", "The values with spin–orbit coupling rest on a further run, with no atom moved. All the others leave it out. In our tests on six compounds, our DFT code and VASP differed by 0.01 eV per atom on average in the coupling's effect on the formation energy.", "The hull is built from a list of measured and predicted phases of these elements, in the same method. Most of those were relaxed by a learned potential and then loosely by DFT, which in a few left the potential's cell as it was.", "In our tests the cohesive energies of 22 transition metals missed by 0.4 eV per atom on average, and a compound carries its elements' errors in proportion.", "The states at the Fermi level are averaged over about 0.1 eV.", "The formation energy is relative to bcc Ba, hcp Mg, fcc Au and fcc Al.", "Our list of phases has no other structure of this formula, so none was compared."], "structure": {"cell": {"a": 4.485, "c": 11.983}, "sites": [["Ba", "2a", 0, 0, 0], ["Mg", "2c", 0, 0.5, 0.25], ["Au", "4e", 0, 0, 0.3717], ["Al", "2d", 0, 0.5, 0.75]], "relaxed_in": "r²SCAN", "before_relaxation": {"source": "a calculated one from the Alexandria database", "space_group": "I-4m2", "cell": {"a": 4.515, "c": 12.115}, "sites": [["Ba", "2a", 0, 0, 0], ["Mg", "2c", 0, 0.5, 0.25], ["Au", "4e", 0, 0, 0.3724], ["Al", "2d", 0, 0.5, 0.75]]}}, "values": {"formation_energy_eV_per_atom": -0.651, "energy_above_hull_meV_per_atom": 18, "cohesive_energy_eV_per_atom": 3.49, "band_gap_eV": 0.0, "states_at_fermi_level_per_eV_per_atom": 0.47, "unenhanced_sommerfeld_coefficient_mJ_per_K2_per_mol_of_atoms": 1.11, "density_g_per_cm3": 8.03, "volume_Å3_per_atom": 24.11, "magnetic_order": "none", "formation_energy_with_spin_orbit_eV_per_atom": -0.673, "band_gap_with_spin_orbit_eV": 0.0, "states_at_fermi_level_with_spin_orbit_per_eV_per_atom": 0.45, "dimensions_of_bonding": 3, "is_polar": false, "nearest_neighbours_Å": {"Au–Al": 2.68, "Mg–Au": 2.68, "Ba–Au": 3.52}, "neighbours": {"Ba": "8 Au at 3.52 Å, 4 Mg at 3.74 Å and 4 Al at 3.74 Å", "Mg": "4 Au at 2.68 Å, 4 Al at 3.17 Å and 4 Ba at 3.74 Å [distorted cuboctahedron]", "Au": "2 Mg at 2.68 Å, 2 Al at 2.68 Å, 1 Au at 3.07 Å and 4 Ba at 3.52 Å", "Al": "4 Au at 2.68 Å, 4 Mg at 3.17 Å and 4 Ba at 3.74 Å [distorted cuboctahedron]"}, "lowest_mixture_of_other_formulas": [{"formula": "BaAu2Al2", "space_group": "C2/c", "share_of_atoms": 0.5, "formation_energy_eV_per_atom": -0.689, "structure_is_by_analogy": true}, {"formula": "BaMg2Au2", "space_group": "I4/mmm", "share_of_atoms": 0.5, "formation_energy_eV_per_atom": -0.65, "structure_is_from": "OQMD"}], "energy_above_that_mixture_meV_per_atom": 18}, "notes_on_the_results": {"notes": ["No lower state came from starting with parallel spins."]}, "run_times": {"relaxation_and_ground_state": ["The learned potential PET-MAD, first guess at the structure, which DFT may not use (5 atoms): 13 s on 4 vCPUs (AMD EPYC).", "Our DFT code, r²SCAN single point, 5 runs (5 atoms): from 8 s (75 k-points, spin-polarised) to 26 s (864 k-points) on 4 vCPUs (AMD EPYC), summing to 74 s.", "Our DFT code, r²SCAN relaxation (5 atoms, 400 k-points, 5 steps): 20 s on 4 vCPUs (AMD EPYC).", "Our DFT code, r²SCAN single point with band energies (5 atoms, 400 k-points, bands at 172 k-points): 29 s on 4 vCPUs (AMD EPYC).", "Our DFT code, r²SCAN single point with density of states (5 atoms, 147 k-points, 1,176-point k-mesh for the density of states): 18 s on 4 vCPUs (AMD EPYC).", "Our DFT code, r²SCAN+SOC single point with density of states (5 atoms, 147 k-points, 1,176-point k-mesh for the density of states): 15 s on 16 vCPUs (AMD EPYC).", "Together these used 14 vCPU-minutes."]}}